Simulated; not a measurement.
{"step": "CH3NCH2* → CH3NCH* + H*", "face": "Cu(111)", "about": "Part of a network of reactions for the thermal atomic layer deposition of Cu on itself. The slab was cut from the crystal at rev-vdW-DF2's lattice (a = 3.608 Å), and is 6.2 Å thick, with its lowest 50% of atoms held. In rev-vdW-DF2's tests of this slab with Cl, CO and an adatom, a finer k-mesh than the energies' moved an energy of adsorption by up to 0.02 eV (1.4%), a wider cell (where the site was the same) by 0.03 eV (2.2%), and more held layers by 0.04 eV (3.0%), where the percentages are of those energies' mean size.", "method": "Plane-wave PAW DFT in our DFT code. rev-vdW-DF2 made the structures and vibrations, from starts that learned potentials proposed, and r²SCAN+rVV10, optB88-vdW and RPBE are single points on those structures. optB88-vdW is close kin to rev-vdW-DF2, so their agreement shows little, and RPBE has no dispersion, so it binds large fragments too weakly. A star marks what is adsorbed. Each fragment is alone in its cell on a clean face, where a film that grows is crowded and rough. Energies are electronic, with no zero-point energy unless they say so. The slab is Cu64, with its lowest 32 atoms held, in a cell of 0.90 nm² by 22.5 Å, with a dipole correction. Its k-mesh is 2×2 shifted for structures and 4×4 shifted for energies, which are extrapolated from a Gaussian smearing of 0.2 eV. Each energy had a search for lower electronic states. rev-vdW-DF2's also tested for a magnet, and the other methods have spin only where it found one. Wavenumbers are with the slab held still, so by the reduced mass the stretch of a bond to one of its atoms is too low, by up to about half where that atom is much the lighter. Reactants and products are each at their lowest found, and apart, from runs that aren't among those timed here. Free molecules and solids were relaxed in rev-vdW-DF2 too, in cells and meshes of their own, and each method has one cutoff for them and the slab. Atoms count as bonded within 1.22 times the sum of their covalent radii plus 0.1 Å, and hollows of different stacking aren't told apart.", "search": "The learned potential PET-MAD began 18 scans and 40 guesses with the bonds half made, and refined the lowest, which it also tried at 24 other places. Another learned potential climbed from 32 copies of the lowest tops. DFT tried 3 of the lowest paths, and a lower one may exist. Moves between sites and conformers are taken to be faster than the step. One calculator jumped between all these structures, which is the likely cause of any warning on its trajectory's energy.", "known_errors": ["Against 15 barriers of small molecules on Ru, Rh, Ir and NiAl, derived from measurements (three are those of functionals that match molecular beams, one of them RPBE), the mean absolute error was 0.41 eV (46% of the mean size) in rev-vdW-DF2, 0.50 (55%) in r²SCAN+rVV10, 0.35 (39%) in optB88-vdW and 0.16 (18%) in RPBE. On average rev-vdW-DF2 put the 7 from the gas 0.56 eV (77%) too low, the 5 splittings on the surface 0.29 eV (31%) too low and the 3 recombinations 0.28 eV (22%) too high. In rev-vdW-DF2, 29 differences between them of over 0.2 eV (0.87 on average) were 58% off, and 86% had the right sign. So rev-vdW-DF2 missed our pass mark (0.2 eV and 25%, with differences under 50% off and 85% right in sign). RPBE met it. Trends between faces are barely tested. No measured case had a halogen, a precursor or a large ligand, or was on Mo or a silicide.", "A random 162 steps were searched again on PET-MAD alone, about three times as hard and from another seed. In rev-vdW-DF2 its top was over 0.1 eV lower (about 14% of a typical barrier) in 24, and that much higher in 11. Only 10 of the lower ones were converged saddles that lead to the products, and those were at most 0.5 eV lower.", "As a test of the program alone, VASP made r²SCAN+rVV10 single points on the same structures for 1099 steps of smaller fragments without spin. Its barriers differed from our DFT code's by a mean 0.004 eV (0.6% of their mean size), and by at most 0.03."], "outcome": "The top is a saddle that was converged on DFT's forces, with a negative curvature along its mode. DFT relaxations from its two sides gave the structures before and after it. Those could stop at 0.05 eV/Å, so either may be a shelf and no true minimum.", "top_above_the_reactants_eV": {"rev-vdW-DF2": 1.07, "r²SCAN+rVV10": 0.98, "optB88-vdW": 1.18, "RPBE": 1.25, "range": "0.27 eV, 24% of their mean size (0.20 eV without RPBE)"}, "top_above_the_free_molecule_eV": {"rev-vdW-DF2": 0.29, "r²SCAN+rVV10": -0.01, "optB88-vdW": 0.35, "RPBE": 1.22, "range": "1.23 eV, 263% of their mean size (0.36 eV without RPBE)", "signs": "too near zero to tell"}, "reaction_energy_eV": {"rev-vdW-DF2": 0.37, "r²SCAN+rVV10": 0.17, "optB88-vdW": 0.46, "RPBE": 0.57, "range": "0.40 eV, 102% of their mean size (0.29 eV without RPBE)", "signs": "agree"}, "rates": {"about": "By transition-state theory, at kT/h over the highest in free energy of the top and the two sides, with no tunnelling, diffusion or count of equivalent paths. Where two fragments meet, a constant is per site, and is to be multiplied by both coverages. The adsorbate's atoms vibrate harmonically on a rigid slab, with imaginary modes and those under 50 cm⁻¹ raised to that, which understates the entropy of what is loosely bound.", "°C": [200, 300, 400], "forward": {"rev-vdW-DF2_zero_point_change_to_the_top_eV": -0.2, "rev-vdW-DF2_prefactor_over_the_top_at_300_°C_per_s": "1.6e+12", "log10_rate_constant_per_s": {"rev-vdW-DF2": [2.8, 4.5, 5.7], "r²SCAN+rVV10": [3.8, 5.4, 6.4], "optB88-vdW": [1.6, 3.5, 4.9], "RPBE": [0.9, 2.9, 4.4], "range": [2.9, 2.5, 2.0], "range_without_RPBE": [2.2, 1.9, 1.5]}}, "backward": {"rev-vdW-DF2_zero_point_change_to_the_top_eV": -0.04, "rev-vdW-DF2_prefactor_over_the_top_at_300_°C_per_s": "5.7e+12", "log10_rate_constant_per_s": {"rev-vdW-DF2": [5.7, 6.9, 7.8], "r²SCAN+rVV10": [4.5, 6.0, 7.0], "optB88-vdW": [5.5, 6.8, 7.7], "RPBE": [5.8, 7.1, 8.0], "range": [1.3, 1.1, 1.0], "range_without_RPBE": [1.2, 0.9, 0.8]}}, "from_the_gas": {"about": "Of an ideal gas that is trapped at every collision, and then either leaves or takes this step, on 15 sites a nm².", "collisions_per_site_and_s_at_10_Pa": [12000.0, 11000.0, 10000.0], "log10_chance_per_collision": {"rev-vdW-DF2": [-6.1, -5.7, -5.3], "r²SCAN+rVV10": [-2.9, -3.0, -3.1], "optB88-vdW": [-6.7, -6.2, -5.7], "RPBE": [-16.0, -13.8, -12.2], "range": [13.1, 10.8, 9.1], "range_without_RPBE": [3.8, 3.2, 2.6]}}}, "in_rev-vdW-DF2": {"apart": {"CH3NCH2*": "N to 1 Cu", "CH3NCH*": "C to 2 Cu; N to 1 Cu", "H*": "H to 3 Cu"}, "along_the_path": {"before": {"eV_against_the_top_on_the_structures_mesh": -1.06, "parting_C1–H2_Å": 1.1, "bonded": "N to 1 Cu"}, "top": {"eV_against_the_top_on_the_structures_mesh": 0.0, "parting_C1–H2_Å": 1.57, "bonded": "C to 1 Cu; H to 1 Cu; N to 1 Cu"}, "after": {"eV_against_the_top_on_the_structures_mesh": -0.67, "parting_C1–H2_Å": 2.89, "bonded": "C to 2 Cu; H to 3 Cu; N to 1 Cu"}}, "at_the_top": {"bonds_to_the_slab_Å": {"C1–Cu(s)": [1.99], "H2–Cu(s)": [1.67], "N4–Cu(s)": [1.99]}, "own_bonds_Å": {"C1–H3": 1.1, "C1–N4": 1.29, "N4–C5": 1.45, "C5–H6": 1.1, "C5–H7": 1.1, "C5–H8": 1.1}, "bader_charge_e": -0.33, "bader_charges_e": {"C1": 0.44, "H2": -0.09, "H3": 0.05, "N4": -1.15, "C5": 0.33, "H6": 0.03, "H7": 0.01, "H8": 0.03}, "work_function_eV": {"clean": 5.02, "with_it": 4.12}, "d_band_centre_of_the_bonded_atoms_when_clean_eV": -2.44, "largest_move_of_a_slab_atom_Å": 0.13, "wavenumbers_cm-1": "997i 62 132 142 198 218 260 324 576 708 842 960 1082 1095 1156 1230 1369 1415 1431 1507 2912 2921 2988 2993", "structure_Å": "C1 0.00 0.00 1.92; H2 -1.33 -0.15 1.11; H3 -0.19 0.58 2.85; N4 0.67 -1.11 1.97; C5 1.25 -1.62 3.20; H6 0.90 -2.66 3.35; H7 0.97 -1.01 4.06; H8 2.34 -1.65 3.10; Cu(s) -0.32 0.67 0.07; Cu(s) 0.99 -1.72 0.10"}}, "notes": ["No barrier was sought between the gas and its adsorbed state."], "run_times": ["a search for a fragment's poses with the learned potential PET-MAD (72 atoms): 488 s on 16 vCPUs (AMD EPYC).", "a search for a step's saddles with the learned potential PET-MAD (72 atoms): 532 s on 16 vCPUs (Intel Xeon).", "rev-vdW-DF2 search for a saddle and its ends in our DFT code, with the learned potential PET-MAD choosing the steps, 2 runs (72 atoms): 702 to 772 s each on 16 vCPUs (Intel Xeon).", "rev-vdW-DF2 relaxation of a slab in our DFT code (64 atoms): 33 s on 16 vCPUs (AMD EPYC).", "rev-vdW-DF2 single point on a slab in our DFT code, with a search for lower electronic states, 3 runs (64 to 72 atoms): 61 to 403 s each on 16 vCPUs (AMD EPYC, Intel Xeon).", "r²SCAN+rVV10 single point on a slab in our DFT code, with a search for lower electronic states, 2 runs (64 to 72 atoms): 156 to 263 s each on 16 vCPUs (AMD EPYC, Intel Xeon).", "optB88-vdW single point on a slab in our DFT code, with a search for lower electronic states, 2 runs (64 to 72 atoms): 51 to 81 s each on 16 vCPUs (AMD EPYC).", "RPBE single point on a slab in our DFT code, with a search for lower electronic states, 2 runs (64 to 72 atoms): 42 to 68 s each on 16 vCPUs (AMD EPYC, Intel Xeon).", "searches for saddles and their ends with a learned potential, and not DFT (72 atoms): 19 s on one shared H100.", "rev-vdW-DF2 force constants of an adsorbate by finite differences in our DFT code, 2 runs (72 atoms): 581 to 642 s each on 16 vCPUs (Intel Xeon)."]}